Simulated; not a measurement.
{"formula": "Hf2InAl", "space_group": "P4/mmm", "property": "relaxed structure and formation energy", "method": {"name": "r²SCAN", "program": "dft", "known_error": "On alloys and other crystals with few anions or none in our tests, it missed measured formation enthalpies by 0.05 eV per atom and volumes by 1.5% on average. Its competing phases and elements may have used any of our builds. Put on one zero, their energies agreed within 0.13 meV per atom in nine of ten, but about one magnetic run in fifty ended in another state."}, "notes": ["A learned potential took the relaxation's first steps, and DFT finished it. No distortion of lower symmetry was looked for, except any that an order of spins or orbitals brings, so the crystal may be unstable against one.", "The values with spin–orbit coupling rest on a further run, with no atom moved. All the others leave it out.", "The hull is built from a list of measured and predicted phases of these elements, in the same method. Most of those were relaxed by a learned potential and then loosely by DFT, which in a few left the potential's cell as it was.", "In our tests the cohesive energies of 22 transition metals missed by 0.4 eV per atom on average, and a compound carries its elements' errors in proportion.", "The states at the Fermi level are averaged over about 0.1 eV.", "The formation energy is relative to hcp Hf, tetragonal In and fcc Al.", "Our list of phases has no other structure of this formula, so none was compared."], "values": {"formation_energy_eV_per_atom": -0.3, "energy_above_hull_meV_per_atom": 67, "cohesive_energy_eV_per_atom": 4.98, "band_gap_eV": 0.0, "states_at_fermi_level_per_eV_per_atom": 0.6, "unenhanced_sommerfeld_coefficient_mJ_per_K2_per_mol_of_atoms": 1.42, "density_g_per_cm3": 10.35, "volume_Å3_per_atom": 20.01, "magnetic_order": "none", "formation_energy_with_spin_orbit_eV_per_atom": -0.3, "band_gap_with_spin_orbit_eV": 0.0, "states_at_fermi_level_with_spin_orbit_per_eV_per_atom": 0.61, "dimensions_of_bonding": 3, "is_polar": false, "nearest_neighbours_Å": {"Hf–Hf": 3.04, "In–Al": 3.04}, "neighbours": {"Hf": "4 Hf at 3.04 Å, 4 In at 3.05 Å and 4 Al at 3.05 Å [cuboctahedron]", "In": "4 Al at 3.04 Å and 8 Hf at 3.05 Å [cuboctahedron]", "Al": "4 In at 3.04 Å and 8 Hf at 3.05 Å [cuboctahedron]"}, "lowest_mixture_of_other_formulas": [{"formula": "Hf4Al3", "space_group": "P6/mmm", "share_of_atoms": 0.583, "formation_energy_eV_per_atom": -0.446, "structure_is_from": "the Materials Project"}, {"formula": "HfIn", "space_group": "P4/mmm", "share_of_atoms": 0.222, "formation_energy_eV_per_atom": -0.257, "structure_is_by_analogy": true}, {"formula": "Hf2In5", "space_group": "P4/mbm", "share_of_atoms": 0.194, "formation_energy_eV_per_atom": -0.251, "structure_is_from": "the Materials Project"}], "energy_above_that_mixture_meV_per_atom": 67}, "structure": {"cell": {"a": 4.299, "c": 4.331}, "sites": [["Hf", "2e", 0, 0.5, 0.5], ["In", "1a", 0, 0, 0], ["Al", "1c", 0.5, 0.5, 0]], "relaxed_in": "r²SCAN", "before_relaxation": {"source": "a calculated one from the Alexandria database", "space_group": "P4/mmm", "cell": {"a": 4.329, "c": 4.326}, "sites": [["Hf", "2e", 0, 0.5, 0.5], ["In", "1a", 0, 0, 0], ["Al", "1c", 0.5, 0.5, 0]]}}, "notes_on_the_results": {"notes": ["No lower state came from starting with parallel or opposed spins."]}, "run_times": {"relaxation_and_ground_state": ["The learned potential PET-MAD, first guess at the structure, which DFT may not use (4 atoms): 13 s on 4 vCPUs (AMD EPYC).", "r²SCAN single point, 12 runs: from 6 s (4 atoms, 384 k-points, light settings) to 16 s (8 atoms, 192 k-points, spin-polarised, light settings) on 4 vCPUs (Intel Xeon), summing to 2.1 min.", "r²SCAN relaxation (4 atoms, 432 k-points, 5 steps): 18 s on 4 vCPUs (Intel Xeon).", "r²SCAN relaxation (4 atoms, 2,560 k-points, 5 steps): 21 s on 16 vCPUs (Intel Xeon).", "r²SCAN single point with band energies (4 atoms, 588 k-points, bands at 249 k-points): 12 s on 4 vCPUs (Intel Xeon).", "r²SCAN single point with density of states (4 atoms, 2,000 k-points): 17 s on 4 vCPUs (Intel Xeon).", "r²SCAN+SOC single point with density of states (4 atoms, 2,000 k-points): 14 s on 16 vCPUs (Intel Xeon).", "Together these used 22 vCPU-minutes."]}}